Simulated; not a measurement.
{"formula": "RbSrHoBr6", "space_group": "P-31c", "property": "relaxed structure and formation energy", "method": {"name": "r²SCAN+rVV10", "program": "our DFT code"}, "notes": ["A learned potential took the relaxation's first steps, and DFT finished it. No distortion of lower symmetry was looked for, except any that an order of spins or orbitals brings, so the crystal may be unstable against one.", "The hull is built from a list of measured and predicted phases of these elements, in the same method. Most of those were relaxed by a learned potential and then loosely by DFT, which in a few left the potential's cell as it was.", "Our list of phases has no other structure of this formula, so none was compared.", "Ho is calculated as trivalent, with its 4f electrons held in the core, so their moment and levels are left out. Its PAW file is pslibrary's, regenerated with an added f projector that was set by agreement with VASP.", "Holding 4f in the core leaves false steps in formation energy from one lanthanide to the next. The energy above the hull mostly cancels these steps. A frozen 4f shell overstates the lanthanides' contraction. In our r²SCAN tests against measured cells, insulators' volumes were typically 2% too large with Pr or Nd and 1 to 2% too small with Dy to Tm, against 0.5% too large with Y, La or Lu.", "The gap in r²SCAN+rVV10 is usually too narrow, but the 4f levels that are left out, above all Pr's and Tb's, can really lie inside a wide gap, and make the real one narrower still."], "structure": {"cell": {"a": 7.623, "c": 13.787}, "sites": [["Rb", "2b", 0, 0, 0], ["Sr", "2c", "1/3", "2/3", 0.25], ["Ho", "2d", "2/3", "1/3", 0.25], ["Br", "12i", 0.0252, 0.3851, 0.6318]], "relaxed_in": "r²SCAN+rVV10", "before_relaxation": {"source": "a calculated one from the Alexandria database", "space_group": "P-31c", "cell": {"a": 7.719, "c": 14.703}, "sites": [["Rb", "2b", 0, 0, 0], ["Sr", "2c", "1/3", "2/3", 0.25], ["Ho", "2d", "2/3", "1/3", 0.25], ["Br", "12i", 0.0257, 0.3843, 0.6387]]}}, "values": {"formation_energy_eV_per_atom": -2.19, "energy_above_hull_meV_per_atom": 33, "band_gap_eV": 5.17, "gap_is_direct": false, "least_direct_gap_eV": 5.21, "density_g_per_cm3": 3.91, "volume_Å3_per_atom": 38.54, "magnetic_order_without_4f_moments": "none", "dimensions_of_bonding": 3, "is_polar": false, "nearest_neighbours_Å": {"Ho–Br": 2.78, "Sr–Br": 3.03, "Rb–Br": 3.38}, "neighbours": {"Rb": "6 Br at 3.38 Å [RbBr₆ octahedron, angles 86 to 94°]", "Sr": "6 Br at 3.03 Å [SrBr₆ octahedron, angles 77 to 96°]", "Ho": "6 Br at 2.78 Å [HoBr₆ octahedron, angles 86 to 96°]", "Br": "1 Ho at 2.78 Å, 1 Sr at 3.03 Å and 1 Rb at 3.38 Å"}, "lowest_mixture_of_other_formulas": [{"formula": "RbSr2Br5", "space_group": "P2_1/c", "share_of_atoms": 0.444, "formation_energy_eV_per_atom": -2.347, "structure_is_from": "the Materials Project"}, {"formula": "HoBr3", "space_group": "C2/m", "share_of_atoms": 0.333, "formation_energy_eV_per_atom": -2.129, "structure_is_by_analogy": true}, {"formula": "Rb2HoBr5", "space_group": "Pnma", "share_of_atoms": 0.222, "formation_energy_eV_per_atom": -2.116, "structure_is_by_analogy": true}], "energy_above_that_mixture_meV_per_atom": 33}, "notes_on_the_results": {"notes": ["Through its 6 Br, Sr shares edges with 3 Ho. Through its 6 Br, Ho shares edges with 3 Sr. That count leaves out Rb.", "The formation energy is relative to bcc Rb, fcc Sr (ferromagnetic in r²SCAN+rVV10, unlike the real metal; the moments lower that metal by about 8 meV per Sr atom), hcp Ho (taken without spin, though weak 5d moments would lower that metal by about 20 meV per atom in r²SCAN with 4f frozen) and solid Br₂.", "No moments survive from a start with parallel spins.", "The band gap is indirect, from a point near k = (0.2, 0, 0) to M. At their nearest, the two edges' k-points lie 0.29 Å⁻¹ apart. The least direct gap lies at M. Here k is in the reciprocal axes of the conventional cell."], "on_the_method": {"known_error": "On compounds with a large volume per atom in our tests, it missed measured formation enthalpies by 0.06 eV per atom and volumes by 1.7% on average. Its competing phases and elements may have used any of our builds. Put on one zero, their energies agreed within 0.13 meV per atom in nine of ten, but about one magnetic run in fifty ended in another state."}}, "run_times": {"relaxation_and_ground_state": ["The learned potential PET-OMat, first guess at the structure, which DFT may not use (18 atoms): 13 s on 4 vCPUs (Intel Xeon).", "Our DFT code, r²SCAN+rVV10 single point (18 atoms, 18 k-points, spin-polarised): 37 s on 4 vCPUs (Intel Xeon).", "Our DFT code, r²SCAN+rVV10 relaxation, 3 runs (18 atoms): from 4 s (18 k-points, 2 steps) to 14 s (75 k-points, 2 steps) on 16 vCPUs, summing to 30 s.", "Our DFT code, r²SCAN+rVV10 single point with band energies, 2 runs (18 atoms, 18 k-points): 10 s (bands at 30 k-points) and 20 s (bands at 40 k-points) on 16 vCPUs (Intel Xeon).", "Together these used 19 vCPU-minutes."]}}